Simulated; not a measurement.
{"formula": "Ba2TiSnO6", "space_group": "Fm-3m", "property": "point defect", "of": {"defect": "Sn on Ba's site"}, "method": {"name": "r²SCAN supercell at one k-point, searched from several starting structures in PBEsol, relaxed in VASP, given its energies by single points in our DFT code, corrected for its size, and set against HSE06's band edges", "program": "VASP 6.6.1 for the supercells' structures, with our DFT code for their energies, our DFT code for the band edges and the permittivity, and pydefect 0.10.1 for the correction", "known_error": "This sort of defect wasn't checked systematically, but donors' levels deeper than 0.1 eV were 0.4 eV from measured ones on average, and anion vacancies' 0.6 eV; formation energies were 0.5 eV off for Schottky and Frenkel pairs, nearly all in halides, and a like calculation of neutral oxygen vacancies was 0.8 eV off. All those tests but the oxygen vacancies' had VASP's energies for the supercells, and not our DFT code's. The cells weren't relaxed again in our DFT code, which would usually change the energies only slightly. A capture's relaxation and emission peak are more sensitive to that."}, "notes": ["Only the nearest neighbours are listed, so longer bonds may be left out. In such a compound of Ti, HSE06's gap may be too wide as well as too narrow, and the levels' depths err with it. The edges' error also passes into the formation energies of charged states, and of those with a shallow or localised carrier.", "The remaining notes are on the crystal's structure and ground state.", "In a wide-gap oxide of Ti, V, Nb, Ta, Mo or W, the gap in r²SCAN is typically 0 to 15% below the measured edge of absorption, by our tests."], "caution": "Some of these results are doubtful; see the notes after them.", "values": {"host_band_gap_eV": 4.48, "stable_charges": [2, 0], "further_charges_may_be_stable": true, "transition_levels": [{"charges": "+2/0", "above_valence_band_eV": 1.65, "below_conduction_band_eV": 2.83}], "formation_energy_with_fermi_level_at_valence_band_top_eV": {"+2": -2.06, "+1": -0.27, "0": 1.25}, "formation_energy_with_fermi_level_in_mid_gap_eV": 1.25, "growth_for_these_energies": {"favours_the_defect": "most", "chemical_potentials_from_elements_at_0_K_eV": {"Sn": 0.0, "Ba": -3.93}, "in_equilibrium_with": ["elemental Sn", "solid BaTiO₃ from the Materials Project", "solid SnO₂ from the Materials Project"]}, "opposite_growth": {"chemical_potentials_from_elements_at_0_K_eV": {"Sn": -4.18, "Ba": -4.85}, "in_equilibrium_with": ["O₂ gas at 1000 K and 1 bar", "solid Ba₃Sn₂O₇ from the Materials Project", "solid Ba₂TiO₄ from the Materials Project"], "adds_to_formation_energy_eV": 3.26}, "capture_of_a_carrier": {"charge_before": 2, "captures": "electron", "zero_phonon_line_eV": 2.69, "relaxation_energy_eV": 1.49, "mean_phonon_energy_meV": 46, "huang_rhys_factor": 32.1, "classical_barrier_to_nonradiative_capture_eV": 0.25, "emission_peak_if_radiative_eV": 1.21, "emission_width_at_300_K_eV": 0.73}}, "structure": {"cell": {"a": 8.124}, "sites": [["Ba", "8c", 0.25, 0.25, 0.25], ["Ti", "4a", 0, 0, 0], ["Sn", "4b", 0.5, 0.5, 0.5], ["O", "24e", 0.2441, 0, 0]], "relaxed_in": "r²SCAN", "starting_structure": "a calculated one from the Alexandria database"}, "ground_state": {"method": "r²SCAN", "program": "our DFT code", "energy_above_hull_meV_per_atom": 0, "magnetic_order": "none"}, "notes_on_the_results": {"notes": ["Charges from +2 to −2 were calculated, in a supercell of 60 atoms whose images lie 9.9 Å apart. There, at one mean-value k-point, away from Γ, VASP relaxed 20 defect structures with PBEsol, and then, with r²SCAN, the best at each charge that the defect held. A relaxation stops, often at its first step in the second functional, once it is predicted to gain under 4 meV more in the first or 8 meV in the second, and that gain is counted. One that runs out of steps may have up to 50 meV left. The size correction (after Kumagai and Oba) uses a static permittivity of 30.", "Aligned by the mean electrostatic potential, HSE06's valence-band top lies 0.78 eV below r²SCAN's, and its conduction-band bottom 0.34 eV above r²SCAN's, whose gap is 3.37 eV with the supercell's settings. These values leave out spin–orbit coupling, which hardly changes the ground state's gap. Unless it is said below, a deep level stays put while those edges move, so its depth changes by that edge's shift.", "The formation energies and levels are from single points in our DFT code with r²SCAN, at the same k-point, on the structures that VASP relaxed: the perfect cell's and the defect's at charges of +2, +1, 0, −1 and −2. The elements' energies are our DFT code's too, as the chemical potentials are. The structures, the spins, the orbitals that decide which states count and the relaxation that follows a capture are VASP's. So are r²SCAN's own gap and band edges above, and the energy by which the perfect crystal traps a carrier, which therefore compares only roughly with the energies here.", "The level (+2/0) takes more than one electron at once (negative U), and there the charge +1 lies 0.14 eV higher.", "At a charge of +2, it has 6 O at 2.09 to 2.30 Å, where Ba had 12 O at 2.87 Å (of which 6 O are now 3.32 to 3.68 Å away), and lies 0.9 Å off the site. At a charge of 0, it has 9 O at 2.30 to 3.00 Å, where Ba had 12 O at 2.87 Å (of which 3 O are now 3.39 Å away), and lies 0.5 Å off the site. At a charge of −1, with one unpaired electron and 75% of the atoms' spin on one Ti, it has 9 O at 2.26 to 3.01 Å, where Ba had 12 O at 2.87 Å (of which 3 O are now 3.43 Å away), and lies 0.6 Å off the site. At a charge of −2, it has 9 O at 2.24 to 3.02 Å, where Ba had 12 O at 2.87 Å (of which 3 O are now 3.51 to 3.54 Å away), and lies 0.6 Å off the site.", "At a charge of +2 the defect can capture an electron from the conduction-band bottom, which frees 2.69 eV. The atoms then move, by 4.3 amu^½ Å in mass-weighted distance, and give 1.49 eV to phonons, so the emission peaks at 1.21 eV. Of that relaxation, 0.33 eV is the correction for the cell's size, mostly for the ions' polarisation beyond it. The motion and its forces are only those within the cell. By the forces that set off that motion, the phonons' mean energy is 46 meV, and so the Huang–Rhys factor is 32. That makes the band 0.62 eV wide at half its height in the cold, and 0.73 eV at 300 K. The two states' parabolas cross 0.25 eV up, which is the classical barrier to capture without light. Any error in HSE06's gap passes into these energies. This capture is at the level (+2/+1), 1.79 eV above the valence-band top and 2.69 eV below the conduction-band bottom. That isn't among the levels above, since the state at a charge of +1 misses being stable by 0.14 eV where it comes nearest. In that state, with one unpaired electron and 45% of the atoms' spin on one Sn, it has 6 O at 2.14 to 2.66 Å, where Ba had 12 O at 2.87 Å (of which 6 O are now 3.17 to 3.60 Å away), and lies 0.7 Å off the site. Stiff modes rule the phonons' mean energy, so the Huang–Rhys factor is a lower bound. The electron is taken from its band's edge, though by this method it first traps itself in this crystal, by 0.59 eV, which would lower the zero-phonon line by as much. In our tests in GaN, this method's emission peaks were 0.15 to 0.9 eV too low.", "At a charge of −1, but for the move of the conduction-band bottom to HSE06's, electrons are bound hardly more deeply than in the perfect crystal, if at all, and may lie on the host. So that charge isn't counted. Whether a charge more negative than 0 is stable isn't known, since that turns on an energy that this method can't give.", "These numbers aren't settled, and are only for information. With the Fermi level at the valence-band top, the formation energy came out at 5.48 eV at a charge of −1 and 9.75 eV at −2. Counted from the valence-band top, the runs put the level (0/−1) at 4.24 eV and the level (−1/−2) at 4.27 eV.", "O₂ is taken as no richer than at 1000 K and 1 bar, and all else is at 0 K. With the Fermi level less than 1.03 eV above the valence-band top its energy is below zero, so it would form until it had pushed the Fermi level back."]}, "run_times": {"this_property": ["Our DFT code, HSE06 single point (10 atoms, 4×4×4 k-mesh): 8 s on 16 vCPUs (AMD EPYC).", "Our DFT code, r²SCAN single point with band energies (10 atoms, 5×5×5 k-mesh, bands at 4 k-points): 8 s on 4 vCPUs (Intel Xeon).", "Our DFT code, r²SCAN DFPT Γ-point phonons, permittivity and Born charges with their ground state (10 atoms, 4×4×4 k-mesh, further k-points of its own for the field's response): 24 s on 4 vCPUs (AMD EPYC).", "pydefect, finite-size charge corrections, 21 runs: 1 to 2 s each on 4 vCPUs (AMD EPYC), summing to 28 s.", "Our DFT code, r²SCAN single point, 6 runs (60 atoms, 1 k-point): from 5 s to 1.9 min (spin-polarised, charged cell) on 4 vCPUs (Intel Xeon), summing to 5.5 min.", "Its runs, timed or not, include those on the perfect crystal, and any on an element, but not those behind its hull of competing phases."]}}